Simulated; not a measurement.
{"formula": "Ba6AsP2", "space_group": "C2/m", "property": "relaxed structure and formation energy", "method": {"name": "r²SCAN+rVV10", "program": "dft", "known_error": "On layered crystals in our tests, it missed measured formation enthalpies by 0.08 eV per atom and volumes by 1.9% on average. Its competing phases and elements may have used any of our builds. Put on one zero, their energies agreed within 0.13 meV per atom in nine of ten, but about one magnetic run in fifty ended in another state."}, "notes": ["A learned potential took the relaxation's first steps, and DFT finished it. No distortion of lower symmetry was looked for, except any that an order of spins or orbitals brings, so the crystal may be unstable against one.", "The hull is built from a list of measured and predicted phases of these elements, in the same method. Most of those were relaxed by a learned potential and then loosely by DFT, which in a few left the potential's cell as it was.", "A label such as Ba1 counts that element's sites, in the structure's order.", "The formation energy is relative to bcc Ba, grey As and black P (measured enthalpies usually start from red P or else from white P, which lies higher).", "Our list of phases has no other structure of this formula, so none was compared."], "caution": "Some of these results are doubtful; see the notes after them.", "structure": {"cell": {"a": 20.663, "b": 4.704, "c": 9.394, "beta": 104.21}, "sites": [["Ba", "4i", 0.1611, 0, 0.1055], ["Ba", "4i", 0.1749, 0, 0.5693], ["Ba", "4i", 0.4918, 0, 0.7605], ["As", "2a", 0, 0, 0], ["P", "4i", 0.3334, 0, 0.6624]], "relaxed_in": "r²SCAN+rVV10", "before_relaxation": {"source": "a calculated one from the Alexandria database", "space_group": "C2/m", "cell": {"a": 21.077, "b": 4.704, "c": 9.74, "beta": 105.95}, "sites": [["Ba", "4i", 0.1607, 0, 0.1078], ["Ba", "4i", 0.1751, 0, 0.5616], ["Ba", "4i", 0.4907, 0, 0.7646], ["As", "2a", 0, 0, 0], ["P", "4i", 0.3326, 0, 0.665]]}}, "values": {"formation_energy_eV_per_atom": -1.058, "energy_above_hull_meV_per_atom": 30, "cohesive_energy_eV_per_atom": 3.67, "band_gap_eV": 0.0, "states_at_fermi_level_per_eV_per_atom": 0.1, "unenhanced_sommerfeld_coefficient_mJ_per_K2_per_mol_of_atoms": 0.23, "density_g_per_cm3": 3.61, "volume_Å3_per_atom": 49.17, "magnetic_order": "ferromagnetic", "kind_of_order_is_decided_in_this_method": true, "net_moment_μB_per_formula_unit": 0.98, "dimensions_of_bonding": 2, "is_polar": false, "nearest_neighbours_Å": {"Ba–P": 3.18, "Ba–As": 3.23}, "neighbours": {"Ba1": "2 P at 3.19 Å and 1 As at 3.23 Å [BaP₂As, with angles of 94 and 95°]", "Ba2": "3 P at 3.18 Å [BaP₃, with angles of 94 and 95°]", "Ba3": "1 P at 3.18 Å and 2 As at 3.23 Å [BaPAs₂, with angles of 93 and 94°]", "As": "6 Ba at 3.23 Å [AsBa₆ octahedron, angles 85 to 95°]", "P": "6 Ba (4 at 3.18 and 2 at 3.19 Å) [PBa₆ octahedron, angles 85 to 95°]"}, "lowest_mixture_of_other_formulas": [{"formula": "Ba5P3", "space_group": "P6_3/mcm", "share_of_atoms": 0.593, "formation_energy_eV_per_atom": -1.191, "structure_is_by_analogy": true}, {"formula": "Ba5As3", "space_group": "P6_3/mcm", "share_of_atoms": 0.296, "formation_energy_eV_per_atom": -1.288, "structure_is_from": "the Materials Project"}, {"formula": "Ba", "share_of_atoms": 0.111}], "energy_above_that_mixture_meV_per_atom": 30}, "notes_on_the_results": {"notes": ["The states at the Fermi level are averaged over about 0.1 eV. Its bands overlap so little that this average may be what gives it most of them, so they and the Sommerfeld coefficient are only rough.", "Through its 1 As and 2 P, Ba1 shares edges with 3 Ba, and corners with 9 Ba (Ba–P/As–Ba 93 to 180°). Through its 3 P, Ba2 shares edges with 3 Ba, and corners with 9 Ba (Ba–P–Ba 93 to 179°). Through its 2 As and 1 P, Ba3 shares edges with 3 Ba, and corners with 9 Ba (Ba–P/As–Ba 93 to 180°).", "The strongest bonds, judged by their lengths, form layers, and the shortest contact between those is Ba–Ba at 4.99 Å.", "The relaxed crystal is itself among the listed phases, one from Alexandria.", "DFT often gives a metal weak moments that the real one lacks, so this one's may not be real.", "A distortion to a lower symmetry shifts atoms by up to 0.06 Å, which is averaged out in the structure that is given.", "Any gap is under 0.05 eV, as the valence and conduction bands touch or nearly do.", "Its bands, in r²SCAN+rVV10, touch or overlap only slightly, and that functional can close a real gap."]}, "run_times": {"relaxation_and_ground_state": ["The learned potential PET-MAD, first guess at the structure, which DFT may not use (9 atoms): 13 s on 4 vCPUs (AMD EPYC).", "r²SCAN+rVV10 single point (9 atoms, 25 k-points, spin-polarised): 14 s on 4 vCPUs (AMD EPYC).", "r²SCAN+rVV10 single point, 9 runs (9 atoms, 120 k-points, light settings): from 7 s to 30 s (spin-polarised) on 16 vCPUs (AMD EPYC), summing to 2.7 min.", "r²SCAN+rVV10 relaxation, 5 runs (9 atoms): from 16 s (225 k-points, 2 steps) to 64 s (240 k-points, spin-polarised, 4 steps) on 16 vCPUs (AMD EPYC), summing to 2.6 min.", "r²SCAN+rVV10 single point with band energies, 4 runs (9 atoms, 240 k-points, spin-polarised): from 46 s (bands at 15 k-points) to 63 s (bands at 181 k-points) on 16 vCPUs (AMD EPYC), summing to 3.5 min.", "Together these used 2.4 vCPU-hours."]}}